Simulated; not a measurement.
{"material": "amorphous SiO₂/largely crystalline HfO₂ with an oxide layer of 50% Mg and 50% Th", "family": "dipole layers between amorphous silica and largely crystalline hafnia", "design": {"dopant": "Th", "codopant": "Mg", "share": 50}, "added_cations_1e14_per_cm2": {"Mg": 3.63, "Th": 3.63}, "method": "Learned potentials made this structure. NEP89 quenched the two films, and PET-MAD relaxed them, and then, with every mass set to 25 u, melted the middle of the stack at 5000 K, held it at 3200 K for 4.5 ps, cooled it to 1400 K in 9 ps and then to 100 K, and relaxed it. r²SCAN at 500 eV (PAW, Γ point, dipole correction) then relaxed it for up to 12 steps, towards 0.12 eV/Å. Atoms tagged 0 stayed where the potentials put them, and those tagged 2 moved as one body. The undoped stacks' and crystalline oxides' values were calculated beforehand in the DFT code, with the same PAW files. A threshold shift is the vacuum step of a blank, which is the same stack with a layer of HfO₂, less this stack's.", "check_against_measurements": "This method missed its check: for six elements, differences between mean shifts were 0.32 V off, where 0.25 was allowed and predicting no change gives 0.44. That supports a large change's direction, and not its size. The other quantities are unchecked. No measured shift was compared for Th.", "limits": "There is no silicon channel, gate metal or fixed charge, and the layer was put at the interface by hand. The potentials have no explicit long-range electrostatics. PET-MAD's energies favour large dipoles more than r²SCAN's do, so it probably exaggerates differences between layers. The slab's free faces can set its gap. The melt's height is fixed by an assumed volume for each oxide, which the added thickness mostly repeats.", "note": "This is one small glass. Its step scatters from glass to glass by 0.6 to 1.2 V, depending on the layer, so only the mean of many is a prediction. A state's shares are as the DFT code divides it among the atoms, and another division would give other shares.", "zero_of_the_shifts": "The blank only adds HfO₂ to HfO₂, which should shift nothing, yet its vacuum step lies 0.26 ± 0.05 V from that of the stack with no layer, for an unknown cause. So the zero of these shifts is unsure by about that much, and those from the blank were mostly more negative than the measured ones.", "threshold_shift_of_all_cells_V": {"mean": -0.279, "standard_error": 0.066, "cells": 128, "mean_from_the_stack_with_no_layer": -0.014}, "r2SCAN": {"vacuum_step_hafnia_less_silica_eV": -1.102, "slab_gap_eV": 4.218, "highest_filled_state_shares": {"O": 0.95, "Si": 0.0, "Hf": 0.04, "Mg": 0.0, "Th": 0.01}, "lowest_empty_state_shares": {"O": 0.55, "Si": 0.04, "Hf": 0.16, "Mg": 0.04, "Th": 0.21}, "threshold_shift_V": -0.515, "largest_force_left_eV_per_angstrom": 0.101, "dopants": {"Mg": {"effective_coordination_number": 3.91, "oxygen_bond_angstrom": 1.998, "share_of_its_oxygens_on_Si": 0.56, "share_of_its_oxygens_on_Hf": 0.5}, "Th": {"effective_coordination_number": 4.72, "oxygen_bond_angstrom": 2.293, "share_of_its_oxygens_on_Si": 0.27, "share_of_its_oxygens_on_Hf": 0.77}}, "Si_O_Si_bridges": 42, "oxygens_on_one_Si": 12, "O_O_bonds": 0}, "structure_from_the_learned_potentials": {"cell_angstrom": [10.5, 10.5, 29.0], "elements": "O O O O Si O Si O O O O O Si O O Si Si Si O Si Si O O O Si O Si O O Si O O O Si O O O O O Si Si O O Si O O O O O Si Si O O O O O O Si Si O Si O O O Si Si O O Si O O Si O O Hf Hf O O O O O O O O O Hf Hf O Hf O Hf Hf Hf Hf O O Hf O Hf O O O O O O O O Hf Hf O Hf Hf Hf O O O Hf O O O O O O Hf O Hf O O O O O O Hf Hf O O O Hf O O O O Hf Hf O Mg O O O O O Mg Mg Th O O Th Th O Mg O O Th O", "tags": "10110000110111101011100100001110110111110001000101110100000011100101001011211212112221121211122221221211121222221122222121121111121221211112221211111111111111111111", "positions_angstrom": [[3.074, 8.091, 10.388], [8.443, 6.073, 7.854], [2.455, 4.952, 12.867], [5.946, 9.86, 12.225], [9.724, 2.888, 8.335], [2.887, 0.908, 8.039], [4.263, 3.494, 7.007], [10.034, 6.24, 5.844], [0.815, 9.325, 10.062], [1.852, 1.636, 13.429], [4.219, 4.968, 6.34], [9.879, 6.762, 9.997], [3.508, 1.796, 9.363], [4.198, 5.797, 10.825], [0.982, 7.563, 11.961], [7.697, 0.242, 5.865], [0.862, 0.464, 12.857], [8.454, 5.959, 6.22], [7.3, 1.338, 11.31], [1.912, 5.38, 14.44], [4.077, 5.268, 12.378], [3.634, 6.554, 8.202], [2.22, 6.694, 6.038], [10.06, 0.925, 11.951], [1.938, 1.7, 6.953], [7.77, 4.581, 5.63], [6.352, 8.117, 6.124], [4.83, 7.526, 5.98], [7.993, 5.11, 10.37], [6.086, 0.273, 10.881], [8.739, 3.169, 12.039], [3.028, 2.708, 6.251], [8.913, 8.876, 9.034], [9.039, 5.609, 9.233], [8.655, 2.882, 7.147], [9.243, 1.977, 9.621], [4.676, 6.279, 13.453], [3.022, 4.809, 15.46], [2.469, 2.123, 10.508], [8.893, 1.783, 11.186], [7.491, 9.409, 8.508], [9.236, 10.458, 5.421], [0.541, 7.594, 7.938], [1.817, 8.752, 11.159], [6.641, 9.567, 5.392], [3.904, 3.24, 8.599], [10.012, 4.357, 8.97], [6.63, 9.762, 9.784], [6.643, 8.289, 7.707], [3.206, 6.55, 9.79], [8.562, 4.781, 11.867], [8.226, 8.458, 13.24], [7.672, 0.173, 7.499], [1.953, 9.988, 12.135], [0.144, 10.117, 7.706], [0.609, 8.67, 5.537], [5.844, 3.1, 6.836], [0.024, 8.908, 8.786], [0.727, 7.261, 6.338], [7.322, 1.73, 5.312], [0.503, 6.293, 11.058], [10.078, 5.409, 12.093], [1.759, 5.826, 10.145], [1.306, 0.767, 5.781], [0.179, 10.134, 6.076], [6.854, 9.336, 13.526], [0.671, 2.4, 7.754], [7.403, 5.122, 12.892], [3.73, 6.478, 6.604], [7.495, 7.1, 5.578], [4.833, 1.069, 10.178], [7.357, 3.101, 6.219], [10.19, 5.373, 20.062], [1.137, 1.599, 16.062], [7.457, 7.23, 23.26], [5.966, 3.732, 19.371], [2.819, 9.732, 16.634], [8.604, 1.981, 23.687], [4.627, 7.961, 17.791], [8.931, 3.732, 21.874], [6.434, 3.556, 17.313], [10.123, 8.871, 20.035], [3.354, 5.477, 23.685], [0.957, 3.728, 21.682], [0.918, 8.98, 23.64], [0.772, 0.138, 19.578], [10.112, 0.343, 15.995], [8.606, 8.979, 23.688], [9.39, 3.71, 19.139], [6.205, 3.733, 21.675], [3.668, 9.767, 18.466], [2.816, 0.744, 15.241], [4.691, 4.002, 16.164], [7.457, 3.73, 23.261], [3.36, 8.984, 23.684], [6.164, 8.982, 23.629], [4.796, 8.983, 22.154], [0.756, 3.526, 18.146], [10.048, 8.981, 22.165], [3.359, 1.981, 23.683], [1.866, 7.019, 14.608], [3.676, 3.73, 21.866], [7.593, 2.147, 19.298], [0.328, 10.113, 14.163], [2.402, 5.655, 19.48], [3.68, 7.231, 21.874], [8.88, 1.785, 15.907], [4.796, 1.982, 22.154], [7.46, 0.229, 23.261], [0.915, 1.982, 23.642], [10.048, 1.982, 22.166], [2.21, 3.729, 23.264], [6.517, 0.498, 19.633], [7.142, 0.183, 14.372], [8.929, 7.234, 21.869], [6.16, 5.481, 23.632], [2.21, 7.23, 23.265], [6.206, 7.229, 21.673], [0.959, 7.233, 21.68], [5.72, 5.76, 16.001], [3.68, 0.233, 21.867], [2.076, 8.861, 19.325], [6.163, 3.18, 14.805], [2.214, 0.23, 23.266], [3.698, 9.744, 14.278], [1.044, 7.02, 19.563], [8.315, 6.265, 15.321], [10.328, 1.959, 20.053], [4.998, 2.015, 20.084], [0.912, 5.485, 23.633], [4.152, 3.817, 18.123], [8.602, 5.483, 23.684], [4.793, 5.48, 22.156], [5.914, 7.475, 19.319], [6.164, 1.983, 23.628], [5.502, 0.326, 17.906], [4.214, 1.936, 15.832], [7.558, 5.361, 17.03], [7.653, 4.841, 19.146], [8.932, 0.23, 21.875], [0.958, 0.23, 21.685], [6.207, 0.23, 21.675], [9.038, 8.55, 18.199], [10.044, 5.484, 22.16], [0.454, 4.845, 14.798], [6.581, 6.356, 14.209], [10.038, 10.432, 17.98], [9.121, 4.172, 17.174], [4.613, 3.727, 12.372], [7.434, 9.22, 19.358], [10.421, 7.18, 17.928], [2.789, 2.857, 12.202], [0.178, 3.466, 16.225], [6.669, 1.447, 16.089], [7.447, 7.166, 17.975], [6.029, 8.29, 14.478], [3.982, 7.924, 15.357], [9.852, 7.497, 14.505], [5.219, 5.611, 19.949], [6.447, 3.34, 12.94], [4.926, 9.148, 20.055], [2.493, 0.954, 18.999], [2.391, 3.478, 19.484], [9.221, 8.924, 16.112]]}, "structure_after_r2SCAN": {"cell_angstrom": [10.5, 10.5, 29.0], "elements": "O O O O Si O Si O O O O O Si O O Si Si Si O Si Si O O O Si O Si O O Si O O O Si O O O O O Si Si O O Si O O O O O Si Si O O O O O O Si Si O Si O O O Si Si O O Si O O Si O O Hf Hf O O O O O O O O O Hf Hf O Hf O Hf Hf Hf Hf O O Hf O Hf O O O O O O O O Hf Hf O Hf Hf Hf O O O Hf O O O O O O Hf O Hf O O O O O O Hf Hf O O O Hf O O O O Hf Hf O Mg O O O O O Mg Mg Th O O Th Th O Mg O O Th O", "tags": "10110000110111101011100100001110110111110001000101110100000011100101001011211212112221121211122221221211121222221122222121121111121221211112221211111111111111111111", "positions_angstrom": [[3.024, 8.142, 10.371], [8.443, 6.073, 7.854], [2.507, 5.236, 12.871], [5.919, 9.941, 12.208], [9.724, 2.888, 8.335], [2.887, 0.908, 8.039], [4.263, 3.494, 7.007], [10.034, 6.24, 5.844], [0.772, 9.36, 10.078], [1.948, 1.79, 13.338], [4.219, 4.968, 6.34], [9.912, 6.768, 9.993], [3.51, 1.798, 9.353], [4.264, 5.926, 10.812], [0.949, 7.57, 11.951], [7.697, 0.242, 5.865], [0.938, 0.612, 12.833], [8.454, 5.959, 6.22], [7.371, 1.242, 11.193], [1.973, 5.75, 14.416], [4.129, 5.46, 12.384], [3.634, 6.554, 8.202], [2.22, 6.694, 6.038], [10.12, 1.082, 11.965], [1.938, 1.7, 6.953], [7.77, 4.581, 5.63], [6.352, 8.117, 6.124], [4.83, 7.526, 5.98], [7.993, 5.147, 10.357], [6.085, 0.279, 10.831], [8.55, 3.198, 12.03], [3.028, 2.708, 6.251], [8.91, 8.874, 9.031], [9.054, 5.62, 9.232], [8.655, 2.882, 7.147], [9.271, 2.007, 9.628], [4.789, 6.46, 13.422], [3.045, 5.152, 15.463], [2.475, 2.146, 10.493], [8.886, 1.817, 11.181], [7.491, 9.409, 8.508], [9.236, 10.458, 5.421], [0.541, 7.594, 7.938], [1.775, 8.785, 11.173], [6.641, 9.567, 5.392], [3.904, 3.24, 8.599], [10.012, 4.357, 8.97], [6.563, 9.719, 9.748], [6.643, 8.289, 7.707], [3.225, 6.609, 9.784], [8.597, 4.828, 11.844], [8.315, 8.843, 13.242], [7.672, 0.173, 7.499], [1.939, 10.018, 12.151], [0.144, 10.117, 7.706], [0.609, 8.67, 5.537], [5.844, 3.1, 6.836], [0.024, 8.908, 8.786], [0.727, 7.261, 6.338], [7.322, 1.73, 5.312], [0.543, 6.272, 11.039], [10.186, 5.242, 11.965], [1.81, 5.83, 10.136], [1.306, 0.767, 5.781], [0.179, 10.134, 6.076], [6.884, 9.62, 13.523], [0.671, 2.4, 7.754], [7.524, 5.33, 12.892], [3.73, 6.478, 6.604], [7.495, 7.1, 5.578], [4.846, 1.1, 10.134], [7.357, 3.101, 6.219], [10.34, 5.797, 20.004], [1.226, 1.977, 15.948], [7.607, 7.688, 23.22], [6.056, 4.179, 19.35], [2.917, 10.122, 16.622], [8.755, 2.438, 23.648], [4.752, 8.422, 17.763], [9.081, 4.19, 21.835], [6.505, 3.941, 17.302], [10.241, 9.322, 19.993], [3.504, 5.935, 23.646], [1.107, 4.186, 21.642], [1.068, 9.438, 23.601], [0.894, 0.583, 19.536], [10.195, 0.745, 15.96], [8.756, 9.436, 23.648], [9.476, 4.134, 19.076], [6.356, 4.19, 21.635], [3.781, 10.24, 18.444], [2.93, 1.09, 15.206], [4.725, 4.383, 16.187], [7.607, 4.188, 23.222], [3.51, 9.442, 23.644], [6.314, 9.44, 23.589], [4.946, 9.44, 22.115], [0.831, 3.936, 18.036], [10.198, 9.439, 22.126], [3.51, 2.439, 23.644], [1.984, 7.388, 14.572], [3.826, 4.188, 21.827], [7.762, 2.562, 19.263], [0.404, 10.35, 14.192], [2.517, 6.143, 19.347], [3.831, 7.689, 21.835], [8.965, 2.174, 15.81], [4.946, 2.44, 22.114], [7.61, 0.687, 23.221], [1.066, 2.44, 23.603], [10.198, 2.44, 22.127], [2.36, 4.187, 23.225], [6.652, 0.95, 19.603], [7.058, 0.535, 14.292], [9.079, 7.692, 21.83], [6.31, 5.939, 23.592], [2.36, 7.688, 23.226], [6.357, 7.687, 21.633], [1.109, 7.691, 21.641], [5.75, 6.14, 16.02], [3.83, 0.691, 21.828], [2.197, 9.327, 19.304], [6.208, 3.607, 14.809], [2.365, 0.688, 23.226], [3.846, 10.101, 14.287], [1.16, 7.477, 19.506], [8.356, 6.63, 15.292], [10.501, 2.43, 20.014], [5.155, 2.436, 20.05], [1.062, 5.943, 23.593], [4.232, 4.244, 18.146], [8.752, 5.941, 23.644], [4.944, 5.938, 22.117], [6.036, 7.94, 19.277], [6.314, 2.441, 23.588], [5.638, 0.772, 17.865], [4.29, 2.316, 15.827], [7.609, 5.768, 17.001], [7.757, 5.252, 19.112], [9.083, 0.688, 21.835], [1.108, 0.688, 21.646], [6.358, 0.688, 21.635], [9.141, 8.987, 18.17], [10.194, 5.942, 22.12], [0.484, 5.279, 14.745], [6.647, 6.598, 14.166], [10.157, 10.878, 17.943], [9.168, 4.576, 17.118], [4.613, 3.896, 12.373], [7.545, 9.658, 19.323], [10.558, 7.653, 17.849], [2.812, 3.044, 12.105], [0.198, 3.844, 16.136], [6.735, 1.863, 16.042], [7.572, 7.572, 17.966], [6.122, 8.541, 14.485], [4.086, 8.268, 15.397], [9.909, 7.891, 14.546], [5.353, 6.068, 19.91], [6.461, 3.606, 12.946], [5.05, 9.623, 20.016], [2.605, 1.415, 18.948], [2.404, 3.951, 19.444], [9.215, 9.37, 16.114]]}, "run_times": ["melt and quench of 2 cells with the learned potential PET-MAD, 64 runs (164 atoms): 2,047 to 6,307 s each on 4 vCPUs (AMD EPYC, Intel Xeon).", "r²SCAN relaxation, 128 runs (164 atoms): 174 to 1,179 s each on 16 vCPUs (AMD EPYC, Intel Xeon).", "HSE06 single point, 4 runs (164 atoms): 700 to 747 s each on 16 vCPUs (AMD EPYC)."]}